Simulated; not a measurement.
{"formula": "In(NO3)3·5H2O", "space_group": "C2/c", "property": "orbital make-up of the electronic states", "method": {"name": "r²SCAN+rVV10, with Löwdin's projections of the states", "program": "our DFT code", "known_error": "In our tests on 61 crystals, our DFT code and VASP agreed within 0.05 eV on a centre and 1 point on a share nine times in ten, but another choice of orbitals often changes a share by 10 to 60% of itself, and typically moves a centre by 0.1 eV, or by 0.3 for an early metal's d and 0.7 for a metal's p."}, "notes": ["Our DFT code projects the states on free atoms' orbitals, made orthogonal by Löwdin's method, and our own script averages over energy, so counts and shares are approximate.", "A shell's centre is the mean energy of the middle 80% of its filled states, over all its element's atoms, and its marks are the means around their 10% and 90% points. Its count includes its share of the bonds, so a formally empty shell has one too.", "What a shell has below the lowest energy that is counted, as in the 2s bands of N, O and F, is left out, so its count can be short.", "Energies are from the valence-band top, and states are counted down to −12 eV, or −17 for In 5s. A shell may have gaps between its marks, so its centre is a mean and needn't be a level. Weight in a distant band can pull a mark far out, and the centre too.", "The shares of the highest filled and the lowest empty state are means over any states that are degenerate with them. Those within 0.3 eV can differ, since a flatter band nearby can outweigh that state.", "The rest of the states lies in shells that aren't named, such as most elements' outer s, or in no orbital, as between the atoms.", "These states are calculated without spin–orbit coupling, which would split In 5p.", "The remaining notes are on the crystal's structure and ground state.", "In a crystal of molecules, the gap in r²SCAN+rVV10 was typically 35 to 45% narrower than by G₀W₀ in our tests."], "structure": {"cell": {"a": 10.147, "b": 9.038, "c": 11.315, "beta": 90.51}, "sites": [["In", "4e", 0, 0.1835, 0.25], ["N", "4e", 0, 0.8822, 0.25], ["N", "8f", 0.2132, 0.4881, 1.0053], ["H", "8f", 0.0419, 0.2941, 0.4815], ["H", "8f", 0.0484, 0.4886, 0.3066], ["H", "8f", 0.0749, 0.171, 0.012], ["H", "8f", 0.2553, 0.1811, 0.1972], ["H", "8f", 0.2437, 0.3315, 0.6636], ["O", "4e", 0, 0.4279, 0.25], ["O", "4e", 0, 0.7474, 0.25], ["O", "8f", 0.0156, 0.2267, 0.0636], ["O", "8f", 0.0632, 0.0432, 0.6739], ["O", "8f", 0.1614, 0.3959, 0.5466], ["O", "8f", 0.1678, 0.4331, 0.9122], ["O", "8f", 0.193, 0.0688, 0.9405], ["O", "8f", 0.2094, 0.2143, 0.2682]], "relaxed_in": "r²SCAN+rVV10", "starting_structure": "a calculated one from the Materials Project"}, "values": {"filled_shells": {"In 5s": {"electrons_per_atom": 0.5, "centre_eV": -6.46, "lower_mark_eV": -8.5, "upper_mark_eV": -4.5}, "In 5p": {"electrons_per_atom": 0.8, "centre_eV": -4.81, "lower_mark_eV": -8.5, "upper_mark_eV": -2.3}, "N 2p": {"electrons_per_atom": 1.8, "centre_eV": -7.52, "lower_mark_eV": -8.1, "upper_mark_eV": -6.7}, "H 1s": {"electrons_per_atom": 0.4, "centre_eV": -7.26, "lower_mark_eV": -9.2, "upper_mark_eV": -4.2}, "O 2p": {"electrons_per_atom": 4.7, "centre_eV": -3.36, "lower_mark_eV": -8.0, "upper_mark_eV": -0.6}}, "shares_within_0.3_eV_of_the_valence_band_top_percent": {"O 2p": 99, "the rest": 1}, "shares_within_0.3_eV_of_the_conduction_band_bottom_percent": {"O 2p": 56, "N 2p": 38, "H 1s": 1, "In 5p": 1, "the rest": 4}, "shares_of_the_highest_filled_state_percent": {"O 2p": 99, "the rest": 1}, "shares_of_the_lowest_empty_state_percent": {"O 2p": 57, "N 2p": 38, "the rest": 5}}, "ground_state": {"method": "r²SCAN+rVV10", "program": "our DFT code", "energy_above_hull_meV_per_atom": 0, "magnetic_order": "none"}, "run_times": {"this_property": ["Our DFT code, r²SCAN+rVV10 single point with density of states (56 atoms, 48 k-points, 405-point k-mesh for the density of states): 96 s on 16 vCPUs (AMD EPYC)."]}}